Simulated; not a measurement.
{"formula": "MnNi2Ir", "space_group": "P4/mmm", "property": "Mössbauer parameters", "of": {"nucleus": "193Ir"}, "method": {"name": "r²SCAN", "program": "dft", "known_error": "These runs use the DFT code's usual PAW data, as the ground state did."}, "notes": ["The hyperfine field rests on the calculated magnetic order, leaves out its orbital and dipolar parts, which can be as large, and isn't given as a value. It has hardly been tested at this nucleus, and may be several times off.", "Spin–orbit coupling is left out, which can move the gradients at and beside Ir. In our tests it moved some heavy elements' by next to nothing, and Bi's in Bi₂Se₃ by over half.", "The gradients are those of the magnetic state, whose order, uneven filling of the orbitals or slight distortion can give a site a gradient or an asymmetry that the structure's symmetry forbids.", "The remaining notes are on the crystal's structure and ground state.", "r²SCAN can give a metal moments that are too large, or that the real one lacks, and can choose the wrong order."], "caution": "The crystal's structure or ground state is in some doubt; see the notes after the results.", "values": {"sites": {"Ir": {"isomer_shift_mm_per_s": 0.86, "quadrupole_splitting_mm_per_s": -0.53, "Vzz_1e21_V_per_m2": -3.46, "asymmetry": 0, "Vzz_axis": "along c", "contact_hyperfine_field_T": null}}}, "structure": {"cell": {"a": 3.638, "c": 3.667}, "sites": [["Mn", "1a", 0, 0, 0], ["Ni", "2e", 0, 0.5, 0.5], ["Ir", "1c", 0.5, 0.5, 0]], "relaxed_in": "r²SCAN", "starting_structure": "a calculated one from the Alexandria database"}, "ground_state": {"method": "r²SCAN", "program": "dft", "energy_above_hull_meV_per_atom": 65, "magnetic_order": "ferromagnetic", "kind_of_order_is_decided_in_this_method": false}, "notes_on_the_results": {"notes": ["The parameters are for atoms at rest. Velocities are for the γ ray of 73 keV. The splitting has the sign of eQVzz, for the ground level's tabulated quadrupole moment Q of +751 mb (Stone, IAEA, INDC(NDS)-0833, 2021).", "At Ir the calculation gives a contact hyperfine field of −119.2 T, counted as positive along the crystal's net spin moment.", "By Löwdin's projections in the DFT code, Ir's d orbitals hold 8.16 electrons, and dxy + dx²−y² − (dxz + dyz)/2 − dz² is −0.01, with z along the axis of Vzz. These counts move charge from anions to cations, so they compare only between sites with like neighbours, and to about 0.03 electron. A positive imbalance makes Vzz more positive, but uneven p orbitals, which aren't counted, often outweigh it.", "The isomer shift is against Ir metal, from the density at the nucleus by a straight line that is fitted to the measured shifts of 7 sites. So few sites make the known error itself unsure, and five of them are complex ions, which we calculated in salts of our own choice.", "The remaining notes are on the crystal's structure and ground state.", "The magnetic order is undecided, since the lowest states are too close to rank with confidence."]}, "run_times": {"this_property": ["r²SCAN single point with electric field gradients (4 atoms, 20,328 k-points, spin-polarised): 84 s on 16 vCPUs (Intel Xeon).", "r²SCAN single point with electric field gradients on a coarser k-mesh as a check (4 atoms, 7,680 k-points, spin-polarised): 3.1 min on 4 vCPUs (Intel Xeon).", "r²SCAN single point (4 atoms, 4,704 k-points, spin-polarised): 2.9 min on 4 vCPUs (Intel Xeon).", "Together these used 47 vCPU-minutes."]}}